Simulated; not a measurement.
{"formula": "Na3LaI6", "space_group": "C2", "property": "orbital make-up of the electronic states", "method": {"name": "r²SCAN+rVV10, with Löwdin's projections of the states", "program": "our DFT code", "known_error": "In our tests on 61 crystals, our DFT code and VASP agreed within 0.05 eV on a centre and 1 point on a share nine times in ten, but another choice of orbitals often changes a share by 10 to 60% of itself, and typically moves a centre by 0.1 eV, or by 0.3 for an early metal's d and 0.7 for a metal's p."}, "notes": ["Our DFT code projects the states on free atoms' orbitals, made orthogonal by Löwdin's method, and our own script averages over energy, so counts and shares are approximate.", "A shell's centre is the mean energy of the middle 80% of its filled states, over all its element's atoms, and its marks are the means around their 10% and 90% points. Its count includes its share of the bonds, so a formally empty shell has one too.", "Energies are from the valence-band top, and states are counted down to −12 eV, or −17 for La 5d and I 5p. A shell may have gaps between its marks, so its centre is a mean and needn't be a level. Weight in a distant band can pull a mark far out, and the centre too.", "The shares of the highest filled and the lowest empty state are means over any states that are degenerate with them. Those within 0.3 eV can differ, since a flatter band nearby can outweigh that state.", "The rest of the states lies in shells that aren't named, such as most elements' outer s, or in no orbital, as between the atoms. Most metals' empty p shells aren't projected on, so their neighbours' counts and shares take in part of that weight.", "The d shell of La is wide enough to take in part of the neighbours' states, so its weight in the filled states can be too high.", "The f shell of La is empty in the free atom, so its count is mixed in from other states, and its weight in the filled states depends much on the projection.", "r²SCAN puts the empty f levels of La too low, so their share of the lowest empty states can be too high.", "These states are calculated without spin–orbit coupling, which would split I 5p.", "The remaining notes are on the crystal's structure and ground state.", "The gap of a halide in r²SCAN+rVV10 is typically 25 to 35% too narrow, by our tests.", "With spin–orbit coupling a gap in r²SCAN+rVV10 is usually too narrow, so it needn't be nearer the real one than the gap without."], "values": {"filled_shells": {"La 5d": {"electrons_per_atom": 1.7, "centre_eV": null, "lower_mark_eV": null, "upper_mark_eV": -0.8}, "La 4f": {"electrons_per_atom": 0.2, "centre_eV": -0.6, "lower_mark_eV": -2.4, "upper_mark_eV": -0.2}, "I 5p": {"electrons_per_atom": 5.5, "centre_eV": -1.0, "lower_mark_eV": -1.9, "upper_mark_eV": -0.3}}, "shares_within_0.3_eV_of_the_valence_band_top_percent": {"I 5p": 97, "La 4f": 1, "La 5d": 1, "the rest": 1}, "shares_within_0.3_eV_of_the_conduction_band_bottom_percent": {"La 4f": 95, "La 5d": 2, "I 5p": 2, "the rest": 2}, "shares_of_the_highest_filled_state_percent": {"I 5p": 96, "La 4f": 3, "the rest": 1}, "shares_of_the_lowest_empty_state_percent": {"La 4f": 96, "La 5d": 2, "the rest": 1}}, "structure": {"cell": {"a": 7.849, "b": 13.608, "c": 7.755, "beta": 109.94}, "sites": [["Na", "2a", 0, 0, 0], ["Na", "2a", 0, 0.3348, 0], ["Na", "2b", 0, 0.8348, 0.5], ["La", "2a", 0, 0.6662, 0], ["I", "4c", 0.2477, 0.8322, 0.2517], ["I", "4c", 0.2484, 0.6685, 0.7514], ["I", "4c", 0.2503, 0.5015, 0.2498]], "relaxed_in": "r²SCAN+rVV10", "starting_structure": "a calculated one, made by putting other elements into a structure from the Materials Project or the Crystallography Open Database and relaxing it with the learned potential PET-OMat"}, "ground_state": {"method": "r²SCAN+rVV10", "program": "our DFT code", "energy_above_hull_meV_per_atom": 32, "magnetic_order": "none"}, "notes_on_the_results": {"notes": ["Part of La 5d lies far down, among the s bands, which pull its lower mark down to −9.6 eV, and can pull its centre too, which comes out at −2.13 eV, so neither is given as a value."]}, "run_times": {"this_property": ["Our DFT code, r²SCAN+rVV10 single point with density of states (10 atoms, 4×4×4 k-mesh, 648-point k-mesh for the density of states): 1.8 min on 16 vCPUs (Intel Xeon)."]}}